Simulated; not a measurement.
{"material": "amorphous Si₀.₉Nb₀.₁O₂.₀₅ on Si", "family": "amorphous insulators on silicon, germanium and other cubic channels", "design": {"channel": "Si", "host": "Si", "guest": "Nb", "share": 0.1, "nitrogen": 0}, "what": "one cell of amorphous Si₀.₉Nb₀.₁O₂.₀₅", "formula": "Nb4O76Si33", "method": "Quenched from the melt with the learned potential PET-MAD, which also gave the vibrations, and relaxed with its cell in r²SCAN (our DFT code). The gap with vibrations is from one snapshot, so its difference from the gap at rest is noisy. A gap is at Γ. It passes over one filled level for every 20 anions, and up to as many empty ones that are spread over fewer than ten atoms. The optical permittivity is from r²SCAN in VASP.", "check_against_measurements": {"summary": "This method failed its check, against internal photoemission from one group on 12 channels and photoemission from seven groups on silicon. Between channels, a change in the insulator's conduction edge over the channel's valence edge was 0.68 eV off (root mean square), where 0.5 was allowed and predicting no change gives 0.70. A change of insulator was 0.69 eV off for electrons, against 0.64, and 0.87 for holes, against 0.92. Without silica, both were about twice as far off as predicting no change. Against internal photoemission, the conduction edges of insulators other than silica lay 0.5 eV too low on silicon, on average, and 0.5 eV too high on germanium. Barriers for holes were 0.7 eV too high on average, and Al₂O₃'s and HfO₂'s on silicon 0.9 to 2.3 eV too high. Nine of the alloy channels weren't compared, SiGe among them. The channel's gap, which the barrier for electrons subtracts, is unchecked, as are the density, the permittivity and the bonds.", "properties": {}}, "caveats": ["By our own rule, a cell is partly crystallised if its cations' strongest Bragg peak is over half a perfect crystal's. Glassy ones have 0.15 to 0.4 of it, and some lie between.", "The hybrid's gaps of these glasses can miss those of real films by about 2 eV either way. Silica's is 9.9 eV against a measured 8.9 (Afanas'ev and Stesmans, 2000)."], "quench_ps": 13.8, "partly_crystallised": false, "density_g_cm3": 2.424, "optical_permittivity_zz": 2.297, "gap_ev": {"r2scan": 4.415, "hse06": 5.561, "dielectric_dependent_pbe0": 8.168, "dielectric_dependent_pbe0_with_vibrations": 8.324}, "cations": {"Nb": {"anions_around": 4.75, "median_bond_angstrom": 1.961}, "Si": {"anions_around": 4.0, "median_bond_angstrom": 1.624}}, "largest_force_left_ev_angstrom": 0.022, "structure_from_learned_potential": {"lattice_angstrom": [[12.028, 0.0, 0.0], [0.0, 12.028, 0.0], [0.0, 0.0, 12.028]], "sites_fractional": [["O", 0.018, 0.1552, 0.3298], ["Si", 0.9347, 0.0631, 0.6406], ["Si", 0.1245, 0.9067, 0.0168], ["Nb", 0.204, 0.5283, 0.0535], ["Si", 0.3653, 0.5404, 0.6541], ["O", 0.6841, 0.3988, 0.2183], ["O", 0.2056, 0.2747, 0.2828], ["O", 0.5063, 0.0694, 0.2128], ["Si", 0.405, 0.6408, 0.8765], ["O", 0.9438, 0.9403, 0.5858], ["O", 0.7175, 0.9433, 0.553], ["O", 0.5495, 0.5687, 0.2633], ["Si", 0.7068, 0.2968, 0.8378], ["O", 0.3058, 0.0058, 0.2536], ["O", 0.7256, 0.9586, 0.7866], ["O", 0.6424, 0.9977, 0.359], ["O", 0.8007, 0.8186, 0.9323], ["O", 0.9658, 0.674, 0.8772], ["O", 0.6959, 0.5793, 0.0992], ["Nb", 0.5142, 0.5669, 0.4249], ["O", 0.2869, 0.9184, 0.4587], ["Si", 0.24, 0.2691, 0.1551], ["Nb", 0.3108, 0.2886, 0.7868], ["Si", 0.8132, 0.3634, 0.1974], ["O", 0.3371, 0.7754, 0.1266], ["O", 0.4141, 0.6688, 0.4175], ["O", 0.0101, 0.8534, 0.9766], ["O", 0.3621, 0.64, 0.7494], ["O", 0.8237, 0.0996, 0.2127], ["Si", 0.517, 0.4257, 0.948], ["O", 0.3362, 0.1791, 0.1248], ["Si", 0.8874, 0.4231, 0.6928], ["Si", 0.0761, 0.2689, 0.6001], ["O", 0.3935, 0.9701, 0.0496], ["O", 0.0277, 0.1424, 0.5876], ["O", 0.302, 0.5892, 0.9556], ["O", 0.2246, 0.7661, 0.3207], ["Si", 0.1545, 0.6114, 0.5302], ["O", 0.8499, 0.9035, 0.3878], ["Si", 0.7572, 0.5028, 0.4962], ["O", 0.8564, 0.5095, 0.9648], ["Si", 0.2187, 0.7662, 0.1906], ["O", 0.8092, 0.5059, 0.6222], ["Si", 0.534, 0.1892, 0.6729], ["Si", 0.5822, 0.3178, 0.4476], ["O", 0.4366, 0.0727, 0.4174], ["O", 0.516, 0.4492, 0.0807], ["O", 0.8591, 0.2967, 0.3052], ["O", 0.6749, 0.9993, 0.0045], ["Si", 0.1208, 0.1709, 0.9739], ["Si", 0.7597, 0.9454, 0.9177], ["O", 0.3419, 0.4256, 0.724], ["O", 0.6674, 0.599, 0.4723], ["O", 0.8696, 0.0246, 0.9573], ["O", 0.1768, 0.2789, 0.69], ["O", 0.6087, 0.2393, 0.7707], ["Si", 0.3126, 0.0287, 0.3885], ["O", 0.2231, 0.2107, 0.8966], ["O", 0.5028, 0.5502, 0.8909], ["O", 0.8213, 0.1097, 0.4267], ["O", 0.2642, 0.399, 0.1155], ["O", 0.6192, 0.202, 0.0932], ["O", 0.1717, 0.6413, 0.1512], ["O", 0.0011, 0.2072, 0.9233], ["O", 0.5976, 0.2119, 0.364], ["O", 0.4172, 0.3431, 0.9051], ["O", 0.1221, 0.0393, 0.0003], ["O", 0.5798, 0.0644, 0.658], ["Si", 0.8283, 0.567, 0.0851], ["Si", 0.9692, 0.607, 0.4734], ["Si", 0.1335, 0.2093, 0.3761], ["O", 0.9658, 0.3422, 0.622], ["O", 0.2157, 0.1142, 0.4224], ["O", 0.961, 0.0644, 0.7733], ["O", 0.4783, 0.535, 0.5885], ["O", 0.233, 0.8593, 0.9508], ["O", 0.1896, 0.7414, 0.5393], ["Si", 0.9661, 0.5411, 0.8955], ["Si", 0.5466, 0.0901, 0.3395], ["Si", 0.6079, 0.4991, 0.168], ["Si", 0.3541, 0.845, 0.0115], ["O", 0.4903, 0.4039, 0.4037], ["O", 0.0355, 0.5809, 0.5926], ["O", 0.7012, 0.3814, 0.4716], ["O", 0.5405, 0.264, 0.5647], ["O", 0.8051, 0.1071, 0.6493], ["O", 0.7991, 0.3516, 0.7626], ["O", 0.9715, 0.4782, 0.7811], ["O", 0.9249, 0.7333, 0.4883], ["O", 0.7822, 0.1933, 0.894], ["O", 0.116, 0.2986, 0.475], ["Si", 0.8823, 0.1642, 0.3179], ["Si", 0.9057, 0.1269, 0.8774], ["Nb", 0.7441, 0.1391, 0.0764], ["Si", 0.7049, 0.0158, 0.6653], ["O", 0.8919, 0.6875, 0.0815], ["O", 0.8269, 0.2821, 0.091], ["O", 0.0903, 0.5983, 0.4066], ["O", 0.4268, 0.7658, 0.9272], ["O", 0.1383, 0.8642, 0.1446], ["O", 0.8789, 0.4818, 0.1769], ["Si", 0.3864, 0.0557, 0.1557], ["Si", 0.7553, 0.9893, 0.4301], ["O", 0.0779, 0.5044, 0.9689], ["O", 0.1277, 0.2373, 0.0893], ["Si", 0.916, 0.76, 0.9688], ["O", 0.4049, 0.1875, 0.718], ["Si", 0.9482, 0.8641, 0.4717], ["Si", 0.1928, 0.8265, 0.436], ["O", 0.0708, 0.8826, 0.4195], ["O", 0.2567, 0.54, 0.5729], ["O", 0.8724, 0.5278, 0.426], ["O", 0.6426, 0.3807, 0.9196]]}, "structure_after_r2scan": {"lattice_angstrom": [[11.732, -0.01, -0.081], [-0.01, 11.901, -0.388], [-0.081, -0.388, 12.353]], "sites_fractional": [["O", 0.0248, 0.1654, 0.3234], ["Si", 0.9344, 0.0861, 0.6279], ["Si", 0.1193, 0.9043, 0.0402], ["Nb", 0.2034, 0.518, 0.0561], ["Si", 0.3642, 0.528, 0.6623], ["O", 0.6797, 0.4006, 0.2209], ["O", 0.215, 0.2803, 0.2858], ["O", 0.5111, 0.0699, 0.2063], ["Si", 0.4039, 0.6279, 0.8848], ["O", 0.9528, 0.9564, 0.5827], ["O", 0.723, 0.9434, 0.5266], ["O", 0.5298, 0.558, 0.2733], ["Si", 0.7069, 0.2883, 0.8312], ["O", 0.3061, 0.0093, 0.2511], ["O", 0.7027, 0.9289, 0.7536], ["O", 0.6521, 0.9931, 0.3385], ["O", 0.8036, 0.8042, 0.9055], ["O", 0.9898, 0.6737, 0.9209], ["O", 0.6773, 0.5821, 0.1123], ["Nb", 0.5039, 0.5568, 0.4331], ["O", 0.3024, 0.9229, 0.4509], ["Si", 0.2458, 0.2744, 0.1605], ["Nb", 0.3004, 0.2787, 0.7844], ["Si", 0.8138, 0.3758, 0.1998], ["O", 0.3392, 0.7709, 0.1343], ["O", 0.3958, 0.6533, 0.4347], ["O", 0.9887, 0.8755, 0.0089], ["O", 0.3654, 0.6294, 0.7601], ["O", 0.8334, 0.1085, 0.2009], ["Si", 0.5135, 0.4141, 0.951], ["O", 0.3395, 0.1794, 0.1257], ["Si", 0.8785, 0.4329, 0.6994], ["Si", 0.0708, 0.2832, 0.5903], ["O", 0.3895, 0.9627, 0.0516], ["O", 0.0088, 0.163, 0.5533], ["O", 0.2971, 0.5767, 0.957], ["O", 0.2322, 0.7553, 0.3237], ["Si", 0.1578, 0.6217, 0.544], ["O", 0.8702, 0.9131, 0.377], ["Si", 0.7498, 0.5095, 0.512], ["O", 0.8467, 0.5198, 0.9767], ["Si", 0.2196, 0.7615, 0.1977], ["O", 0.7954, 0.5167, 0.6382], ["Si", 0.5281, 0.1795, 0.6631], ["Si", 0.5796, 0.3128, 0.4534], ["O", 0.4475, 0.0753, 0.4084], ["O", 0.5093, 0.4377, 0.0814], ["O", 0.8632, 0.3096, 0.3014], ["O", 0.7264, 0.0042, 0.9742], ["Si", 0.1243, 0.1599, 0.9845], ["Si", 0.7728, 0.9301, 0.87], ["O", 0.3434, 0.4133, 0.7264], ["O", 0.6577, 0.6033, 0.4831], ["O", 0.8917, 0.9917, 0.8424], ["O", 0.1683, 0.2772, 0.6854], ["O", 0.6072, 0.225, 0.7634], ["Si", 0.3186, 0.0326, 0.3834], ["O", 0.2083, 0.1994, 0.8903], ["O", 0.5044, 0.5384, 0.8997], ["O", 0.823, 0.1201, 0.4133], ["O", 0.275, 0.404, 0.1278], ["O", 0.6258, 0.1913, 0.0846], ["O", 0.1666, 0.637, 0.1504], ["O", 0.9901, 0.1642, 0.9539], ["O", 0.6087, 0.2112, 0.3636], ["O", 0.4083, 0.3327, 0.9049], ["O", 0.1461, 0.0353, 0.0266], ["O", 0.5703, 0.0525, 0.6365], ["Si", 0.8127, 0.5801, 0.0953], ["Si", 0.9673, 0.6191, 0.4884], ["Si", 0.1419, 0.2195, 0.3762], ["O", 0.9665, 0.3674, 0.6198], ["O", 0.2229, 0.1226, 0.4216], ["O", 0.9827, 0.1431, 0.7446], ["O", 0.4755, 0.5225, 0.5924], ["O", 0.2182, 0.8372, 0.9697], ["O", 0.2095, 0.7484, 0.5424], ["Si", 0.9639, 0.5402, 0.9149], ["Si", 0.5557, 0.089, 0.3296], ["Si", 0.5949, 0.4952, 0.1751], ["Si", 0.348, 0.8337, 0.0209], ["O", 0.4811, 0.3914, 0.4086], ["O", 0.0345, 0.6142, 0.6076], ["O", 0.6966, 0.3848, 0.4819], ["O", 0.5388, 0.2569, 0.5636], ["O", 0.7971, 0.1, 0.653], ["O", 0.7943, 0.3486, 0.7567], ["O", 0.9589, 0.4918, 0.7931], ["O", 0.9201, 0.7464, 0.4879], ["O", 0.7911, 0.1927, 0.886], ["O", 0.124, 0.3138, 0.4752], ["Si", 0.8865, 0.1752, 0.3105], ["Si", 0.9123, 0.125, 0.8518], ["Nb", 0.7609, 0.147, 0.0647], ["Si", 0.6976, 0.0014, 0.6454], ["O", 0.8623, 0.7083, 0.0908], ["O", 0.8319, 0.2961, 0.0901], ["O", 0.0898, 0.597, 0.425], ["O", 0.425, 0.7553, 0.938], ["O", 0.1355, 0.8608, 0.1619], ["O", 0.8714, 0.5006, 0.1839], ["Si", 0.3855, 0.0551, 0.1552], ["Si", 0.7651, 0.9937, 0.4129], ["O", 0.0719, 0.479, 0.9772], ["O", 0.1322, 0.2477, 0.0889], ["Si", 0.9079, 0.7669, 0.9832], ["O", 0.3966, 0.1786, 0.7086], ["Si", 0.9578, 0.8738, 0.4703], ["Si", 0.2093, 0.8238, 0.4384], ["O", 0.085, 0.8808, 0.4259], ["O", 0.2481, 0.5377, 0.5904], ["O", 0.8689, 0.5317, 0.4486], ["O", 0.6408, 0.3669, 0.9202]]}, "run_times": ["r²SCAN and HSE06 on the channel's crystal in our DFT code (8 atoms): 26 s on 16 vCPUs (Intel Xeon).", "melt, quench and vibrations of the glass with PET-MAD, 6 runs (113 atoms): 2,603 to 3,051 s each on 4 vCPUs (AMD EPYC).", "r²SCAN relaxation of the glass in our DFT code, 6 runs (113 atoms): 96 to 999 s each on 16 vCPUs (AMD EPYC, Intel Xeon).", "levels of the glass in our DFT code, once with HSE06 and twice with dielectric-dependent PBE0, 6 runs (113 atoms): 192 to 512 s each on 16 vCPUs (AMD EPYC, Intel Xeon).", "melt and quench of the insulator on the channel with PET-MAD, 10 runs (229 atoms): 952 to 2,413 s each on 16 vCPUs (AMD EPYC).", "r²SCAN relaxation of the stack in our DFT code, 10 runs (229 atoms): 85 to 433 s each on 16 vCPUs (AMD EPYC, Intel Xeon)."]}